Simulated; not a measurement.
{"formula": "YMn8Fe4", "space_group": "Cm", "property": "surface energy and work function", "of": {"face": "(1 0 0)", "terminations": ["Mn, with Mn at 0.62 Å and 4 Fe at 0.86 Å beneath it as cut", "YMn4, with Mn at 1.17 Å beneath it as cut"]}, "method": {"name": "r²SCAN on a slab", "program": "dft", "known_error": "In our r²SCAN tests on four faces of Fe and Ni, work functions were 0.25 to 1.0 eV too low, and Fe's mean surface energy matched measurement; other magnets' are untested."}, "notes": ["The slab was started in the crystal's magnetic order, and no other was tried at the face.", "The surface stress is rough: in our test on one face of a metal, it went from 0.8 to 1.9 N/m with the mesh and the thickness.", "The moments are sizes, for each element's outermost atoms, however deep those lie. Each is within a sphere whose radius is about 0.4 of its atom's shortest bond, so a change in that bond at the face changes the value by that alone.", "The cut breaks 26.1 Mn–Mn (2.50 to 3.10 Å), 18.9 Mn–Fe (2.49 to 2.72 Å), 9.5 Y–Fe (3.16 to 3.37 Å) and 7.1 Y–Mn (3.07 to 3.18 Å) bonds per nm², for the two new faces together.", "The slab's two sides differ, so its energy and stress are their means, and any pair of numbers is in the order of the terminations.", "The slab is bare and stoichiometric. A learned potential (PET-OMat) chose its cut and starting positions, from which r²SCAN relaxed it, with its middle held. A reconstruction may have been missed, and no other thickness was tried.", "The remaining notes are on the crystal's structure and ground state.", "r²SCAN puts the magnetic metals Cr, Fe and Co too low in energy beside many of their compounds, so one that has been made can seem unstable, most of all where that element is among its competing phases.", "r²SCAN can give a metal moments that are too large, or that the real one lacks, and can choose the wrong order.", "r²SCAN's large moments on Mn made several metals' volumes over 5% too large in our tests."], "values": {"mean_surface_energy_J_per_m2": 1.9, "work_function_eV": [4.24, 4.06], "mean_tensile_surface_stress_averaged_over_directions_N_per_m": -0.1, "outer_atoms_move_out_from_slab_middle_A": [{"Mn": 0.08}, {"Mn": {"least": -0.16, "greatest": 0.09}, "Y": -0.09}], "moment_within_spheres_of_topmost_atoms_μB": [{"Mn": 4.1, "Fe": 2.64}, {"Mn": 3.89, "Fe": {"least": 1.94, "greatest": 2.35}}], "their_moment_within_spheres_in_the_crystal_μB": [{"Mn": 3.57, "Fe": {"least": 1.96, "greatest": 2.35}}, {"Mn": 3.52, "Fe": {"least": 1.96, "greatest": 2.35}}]}, "structure": {"cell": {"a": 12.396, "b": 4.834, "c": 8.734, "beta": 134.78}, "sites": [["Y", "2a", 0, 0, 0], ["Mn", "2a", 0.0006, 0, 0.6451], ["Mn", "2a", 0.0126, 0, 0.3712], ["Mn", "2a", 0.2847, 0, 0.7947], ["Mn", "2a", 0.3554, 0, 0.3706], ["Mn", "2a", 0.507, 0, 0.8043], ["Mn", "2a", 0.5086, 0, 0.2376], ["Mn", "2a", 0.6392, 0, 0.654], ["Mn", "2a", 0.7244, 0, 0.2389], ["Fe", "4b", 0.2546, 0.2443, 0.0152], ["Fe", "4b", 0.2612, 0.2508, 0.5286]], "relaxed_in": "r²SCAN", "starting_structure": "a calculated one from the Materials Project", "slab": {"atoms": 39, "thickness_A": 13.2, "surface_cell": {"a": 4.83, "b": 8.73, "gamma": 90.0}}}, "ground_state": {"method": "r²SCAN", "program": "dft", "energy_above_hull_meV_per_atom": 66, "magnetic_order": "ferrimagnetic"}, "notes_on_the_results": {"notes": ["Another cut of this face gives 1.98 J/m², as the mean of its two sides.", "The remaining notes are on the crystal's structure and ground state.", "The crystal's relaxation began in space group I4/mmm with 13 atoms in the primitive cell, and didn't keep that symmetry."]}, "run_times": {"this_property": ["The learned potential PET-OMat, first guess at the structure, which DFT may not use (13 atoms): 9 s on 4 vCPUs (AMD EPYC).", "The learned potential PET-OMat, screening and relaxations of candidate slabs, 4 runs (at most 96 atoms): from 57 s (1 face) to 4.5 min (13 faces) on 16 vCPUs, summing to 8.3 min.", "r²SCAN relaxation in a fixed cell, 6 runs (spin-polarised, cell with vacuum): from 2.1 min (26 atoms, 64 k-points, 6 steps) to 4.9 min (39 atoms, 40 k-points, 7 steps) on 16 vCPUs (AMD EPYC), summing to 21 min.", "r²SCAN single point, 9 runs (spin-polarised): from 2.4 min (26 atoms, 144 k-points, cell with vacuum) to 4.6 min (13 atoms, 1,584 k-points) on 16 vCPUs (AMD EPYC), summing to 30 min.", "Together these used 16 vCPU-hours.", "These runs were for 6 cuts of its faces together."]}}